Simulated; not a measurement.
{"material": "amorphous Si₂₁Sb₁₇Te₆₂", "family": "selector and phase-change alloys", "design": {"base": "Te", "second": "Si", "second_percent": 21, "third": "Sb", "third_percent": 17, "fourth": null, "fourth_percent": 0}, "nominal_atomic_percent": {"Sb": 17.0, "Si": 21.0, "Te": 62.0}, "method": "One cell of this glass, which learned potentials quenched from the melt and DFT then relaxed. One cell's values scatter about the glass's. The melts were cooled under a load, which was chosen to bring six trial glasses near their measured densities. So fast a quench leaves more disorder than a real glass has, and the composition may really crystallise or unmix. VASP then calculated the cells in r²SCAN+rVV10 at one k-point, without spin. A cell counts as relaxed if no force is over 0.15 eV/Å. A learned potential proposes how the ions follow a strain or a field, and directions in which it slides are pinned. That can leave one cell's modulus a fifth too high. The moduli are Voigt's averages, an upper bound. Neighbours are counted within 0.4 Å of the sum of their covalent radii but not across four-membered rings, and their means are over the atoms. The mean bond length averages each kind of bond's median. The formation energy is from the elements' crystals and molecules, whose runs had their own cutoff and k-meshes, with no correction. The electrons' responses are plain r²SCAN's. The spectrum is of independent electrons on a finer mesh, with the empty bands raised by HSE06's shift. Tauc's line is fitted where α is 100,000 to 400,000 per cm. The index is at 1550 nm, from that spectrum alone. The index leaves out the defects' absorption, below the Tauc gap or under 0.25 eV in r²SCAN. A nearly gapless cell's index can be a fifth from the others'.", "check_against_measurements": {"summary": "Against measurements on chalcogenide films and glasses, this method's mean error, and its root-mean-square error in a change, were: density 3% low and 4% (32 cases, and 1 with no value); Young's modulus 14% low and 20% (32 cases); index 7% high and 11% (18 cases); dielectric constant κ 4% high and 24% (8 cases, and 2 with no value); Tauc gap 22% low and 29% (27 cases). Over amorphous materials of all sorts, they were 1% high and 2% for 50 bond lengths, and 1% high and 13% for 53 coordination numbers. Between like materials the Tauc gap did no better than predicting no change. There were too few cases to judge dielectric constant κ. No formation energy or thermal conductivity was compared.", "properties": {"density": {"bar": "met", "least_change_taken_as_resolved": "10%"}, "Young's modulus": {"bar": "missed, with an error in a change of 20%, against a bar of 13% and 44% for predicting no change", "least_change_taken_as_resolved": "22%"}, "refractive index": {"bar": "missed, with an error in a change of 11%, against a bar of 3.5% and 22% for predicting no change", "least_change_taken_as_resolved": "13%"}, "mean bond length": {"bar": "missed, with an error in a change of 2.7% among films, against a bar of 2% and 22% for predicting no change", "least_change_taken_as_resolved": "4%"}, "mean coordination number": {"bar": "missed, with an error in a change of 13% (15% among films), against a bar of 10% and 69% for predicting no change", "least_change_taken_as_resolved": "17%"}}, "failed": {"Tauc gap, between like materials": "an error in a change of 29%, against a bar of 9% and 24% for predicting no change"}}, "atoms_in_the_cell": {"Sb": 18, "Si": 21, "Te": 63}, "density_g_per_cm3": 4.86, "youngs_modulus_gpa": 16.792, "mean_coordination": 2.647, "mean_bond_length_angstrom": 2.666, "formation_energy_ev_per_atom": 0.01, "bulk_modulus_gpa": 13.248, "shear_modulus_gpa": 6.515, "failures": [], "structure_from_the_learned_potential": {"cubic_cell_side_angstrom": 15.352, "positions_angstrom": {"Sb": [[12.788, 3.637, 0.306], [8.447, 10.391, 9.097], [8.711, 7.545, 1.707], [3.849, 4.493, 14.159], [4.568, 0.586, 8.289], [1.236, 5.689, 0.564], [3.907, 9.26, 10.551], [11.341, 14.941, 6.169], [0.612, 9.03, 3.192], [6.685, 12.032, 12.851], [0.108, 13.553, 6.554], [3.08, 13.391, 1.814], [5.736, 0.791, 13.284], [7.224, 7.783, 12.261], [8.284, 2.03, 6.969], [14.072, 4.733, 10.364], [14.283, 2.676, 5.832], [12.599, 14.748, 1.631]], "Si": [[5.782, 4.941, 0.516], [10.366, 11.245, 1.042], [7.901, 13.96, 10.118], [13.348, 12.938, 13.852], [0.291, 12.679, 10.736], [14.862, 8.857, 11.574], [15.302, 0.859, 9.845], [14.559, 5.752, 4.102], [9.493, 5.035, 13.73], [15.002, 0.041, 0.837], [8.68, 13.271, 3.618], [11.1, 10.504, 3.176], [4.179, 7.468, 5.198], [1.393, 2.246, 8.607], [4.248, 11.203, 4.992], [6.366, 13.063, 3.749], [7.477, 4.01, 14.552], [0.969, 7.337, 12.646], [12.315, 7.93, 9.604], [5.624, 4.268, 6.491], [6.547, 4.969, 4.491]], "Te": [[9.453, 4.681, 1.975], [0.797, 3.806, 3.985], [13.651, 0.063, 4.541], [5.625, 10.786, 2.897], [5.819, 12.49, 10.155], [3.549, 5.629, 6.838], [11.255, 8.064, 3.437], [8.313, 10.153, 0.208], [3.71, 9.424, 6.696], [1.493, 0.268, 2.541], [3.567, 2.74, 9.795], [13.548, 11.397, 6.176], [9.191, 0.263, 4.381], [7.398, 4.486, 8.239], [6.071, 7.373, 0.398], [8.929, 4.252, 4.701], [12.587, 10.853, 15.197], [9.567, 11.369, 4.977], [8.615, 14.34, 12.452], [2.742, 6.703, 10.984], [13.451, 11.517, 3.409], [5.695, 12.896, 6.204], [15.183, 5.265, 13.481], [5.125, 3.877, 2.725], [9.008, 10.088, 11.823], [3.126, 7.662, 2.903], [6.669, 7.459, 4.723], [6.08, 4.428, 12.404], [2.008, 12.001, 4.21], [9.684, 12.981, 8.679], [10.593, 6.885, 15.036], [3.433, 1.791, 14.646], [9.429, 13.589, 1.218], [11.847, 5.551, 8.884], [12.482, 4.728, 4.998], [1.98, 8.197, 14.824], [0.356, 4.499, 8.076], [14.741, 8.516, 9.082], [11.492, 1.916, 2.073], [13.507, 2.076, 11.093], [9.204, 5.844, 11.368], [4.569, 13.707, 14.029], [6.215, 7.825, 9.614], [11.116, 1.981, 7.646], [11.201, 3.25, 13.339], [12.392, 8.513, 12.083], [15.187, 7.735, 5.549], [0.324, 13.363, 14.826], [4.764, 9.764, 13.144], [13.769, 14.732, 8.458], [13.158, 12.802, 11.305], [15.079, 2.171, 14.851], [1.494, 14.851, 11.306], [1.002, 10.797, 12.325], [5.247, 14.983, 2.624], [11.914, 14.909, 14.2], [5.276, 1.852, 5.834], [1.829, 0.908, 6.569], [14.265, 6.909, 1.829], [7.24, 1.028, 9.565], [7.701, 1.588, 15.199], [1.279, 11.843, 8.577], [10.671, 8.929, 7.965]]}}, "structure_relaxed_by_dft": {"cubic_cell_side_angstrom": 15.463, "positions_angstrom": {"Sb": [[12.771, 3.714, 0.356], [8.59, 10.434, 9.12], [8.877, 7.494, 1.513], [3.872, 4.527, 14.307], [4.579, 0.512, 8.227], [1.353, 5.717, 0.542], [4.037, 9.301, 10.693], [11.384, 15.043, 6.217], [0.609, 9.067, 3.155], [6.732, 12.14, 12.961], [0.054, 13.722, 6.556], [2.976, 13.374, 1.942], [5.663, 0.804, 13.345], [7.452, 7.805, 12.368], [8.369, 2.074, 7.019], [14.219, 4.753, 10.556], [14.309, 2.768, 5.95], [12.543, 14.861, 1.665]], "Si": [[5.863, 4.958, 0.498], [10.458, 11.367, 1.04], [7.979, 14.068, 10.197], [13.433, 13.054, 13.927], [0.342, 12.795, 10.759], [15.079, 8.942, 11.63], [0.054, 0.866, 9.934], [14.643, 5.815, 4.14], [9.543, 4.941, 13.746], [14.985, 0.007, 0.91], [8.686, 13.394, 3.568], [11.168, 10.658, 3.159], [4.181, 7.51, 5.312], [1.47, 2.259, 8.693], [4.277, 11.232, 5.131], [6.38, 13.124, 3.782], [7.478, 4.018, 14.552], [1.009, 7.425, 12.77], [12.494, 8.02, 9.669], [5.69, 4.292, 6.47], [6.548, 5.025, 4.451]], "Te": [[9.443, 4.554, 1.945], [0.744, 3.838, 4.112], [13.653, 0.23, 4.587], [5.618, 10.813, 3.011], [5.96, 12.492, 10.226], [3.6, 5.614, 6.91], [11.244, 8.182, 3.33], [8.364, 10.19, 0.413], [3.726, 9.456, 6.835], [1.421, 0.185, 2.572], [3.714, 2.686, 9.784], [13.501, 11.602, 6.194], [9.185, 0.249, 4.449], [7.588, 4.606, 8.106], [6.121, 7.406, 0.501], [9.0, 4.421, 4.673], [12.646, 10.953, 15.269], [9.645, 11.535, 4.955], [8.551, 14.551, 12.559], [2.824, 6.755, 11.158], [13.506, 11.653, 3.424], [5.796, 12.922, 6.263], [15.369, 5.305, 13.569], [5.186, 3.87, 2.681], [9.186, 10.076, 11.838], [3.154, 7.742, 2.997], [6.656, 7.513, 4.796], [6.06, 4.489, 12.455], [2.023, 12.02, 4.361], [9.848, 13.064, 8.879], [10.476, 7.063, 14.696], [3.393, 1.823, 14.806], [9.395, 13.678, 1.128], [12.013, 5.615, 9.047], [12.553, 4.835, 5.083], [1.93, 8.292, 14.977], [0.416, 4.524, 8.289], [14.978, 8.352, 9.182], [11.41, 1.986, 2.117], [13.79, 2.06, 11.317], [9.128, 5.601, 11.357], [4.631, 13.776, 14.131], [6.335, 7.86, 9.759], [11.156, 1.981, 7.722], [11.281, 3.154, 13.468], [12.592, 8.823, 12.097], [15.238, 7.841, 5.541], [0.278, 13.542, 14.894], [4.962, 9.731, 13.278], [13.919, 14.958, 8.52], [13.328, 13.021, 11.368], [15.101, 2.263, 15.199], [1.663, 14.916, 11.284], [1.089, 10.932, 12.334], [5.107, 15.02, 2.751], [11.977, 15.017, 14.31], [5.361, 1.872, 5.819], [1.872, 0.917, 6.631], [14.453, 6.924, 1.82], [7.295, 0.993, 9.559], [7.629, 1.6, 15.267], [1.169, 11.92, 8.567], [10.875, 9.019, 8.004]]}}, "run_times": ["melt and quench on a learned NEP in LAMMPS, and an anneal on PET-MAD-S 1.6, 6 runs (98 to 105 atoms): 900 to 1,447 s each on 4 vCPUs (AMD EPYC).", "r²SCAN+rVV10 relaxation in VASP, 6 runs (98 to 105 atoms): 490 to 1,465 s each on 16 vCPUs (AMD EPYC, Intel Xeon).", "r²SCAN response to a field in VASP, 4 runs (98 to 105 atoms): 916 to 3,485 s each on 16 vCPUs (AMD EPYC, Intel Xeon).", "r²SCAN+rVV10 force constants in VASP, 4 runs (98 to 105 atoms): 399 to 815 s each on 16 vCPUs (AMD EPYC).", "r²SCAN+rVV10 elastic constants in VASP, 6 runs (98 to 105 atoms): 664 to 1,486 s each on 16 vCPUs (AMD EPYC, Intel Xeon).", "HSE06 levels in VASP, 4 runs (98 to 105 atoms): 164 to 279 s each on 16 vCPUs (AMD EPYC, Intel Xeon).", "r²SCAN optical spectrum in VASP, 4 runs (98 to 105 atoms): 438 to 724 s each on 16 vCPUs (AMD EPYC, Intel Xeon)."]}